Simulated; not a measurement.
{"formula": "Ba5As2O2", "space_group": "Ima2", "property": "Seebeck coefficient against doping and temperature", "of": {"carriers": "electrons"}, "method": {"name": "Boltzmann equation at a constant relaxation time, on HSE06's bands with spin–orbit coupling, as our own script fitted them to its levels and r²SCAN's", "program": "The DFT code and BoltzTraP2 26.3.1", "known_error": "In our only tests with gaps over 1 eV in r²SCAN, on three oxides and TiCoSb, whose gaps reach 2.2 eV, it fell short of all 14 measured coefficients, typically by a third. Our checks add no k-points between the lines that a note describes, so a value can occasionally be off by several times what they show, above all where many bands cross near an edge, as in a supercell."}, "notes": ["Each mass is that of one parabolic band with as many electrons and the same conductivity or Seebeck coefficient.", "The values without an axis are for grains of all orientations side by side.", "While one sign of carrier conducts, the coefficient depends on how the relaxation time changes with energy, and not on its length. The second set of values has scattering in proportion to the density of states, which in doped crystals missed measurements by more, nearly always falling short, and sometimes had the wrong sign.", "Doping only moves the Fermi level in the static crystal's bands, which is crude at 10²¹ per cm³. Phonon drag and polarons are left out, and whether the crystal can be so doped or so heated isn't calculated.", "The remaining notes are on the crystal's structure and ground state.", "The gap in r²SCAN+rVV10 is typically 20 to 30% too narrow, by our tests."], "structure": {"cell": {"a": 20.949, "b": 7.514, "c": 7.258}, "sites": [["Ba", "4b", 0.25, 0.1224, 0], ["Ba", "8c", 0.0109, 0.2456, 0.1398], ["Ba", "8c", 0.1413, 0.5526, 0.9161], ["As", "8c", 0.1092, 0.5158, 0.3832], ["O", "4a", 0, 0, 0.3949], ["O", "4b", 0.25, 0.0694, 0.3518]], "relaxed_in": "r²SCAN+rVV10", "starting_structure": "a calculated one from the Open Quantum Materials Database"}, "values": {"net_doping_per_cm3": [1e+18, 1e+19, 1e+20, 1e+21], "seebeck_coefficient_microvolt_per_K": {"300 K": [-338, -160, -72, -24], "600 K": [-463, -275, -140, -51], "900 K": [-555, -361, -196, -80]}, "seebeck_coefficient_with_scattering_by_density_of_states_microvolt_per_K": {"300 K": [-278, null, 5, 14], "600 K": [-371, -181, -33, 14], "900 K": [-441, -246, -77, 9]}, "seebeck_coefficient_by_axis_microvolt_per_K": {"a": {"300 K": [-342, -165, -54, -2], "600 K": [-452, -261, -108, -16], "900 K": [-524, -329, -156, -41]}, "b": {"300 K": [-330, -152, -83, -36], "600 K": [-466, -280, -162, -63], "900 K": [-575, -382, -222, -92]}, "c": {"300 K": [-337, -160, -90, -25], "600 K": [-477, -291, -160, -57], "900 K": [-576, -383, -216, -90]}}, "conductivity_over_relaxation_time_1e18_per_ohm_m_s": {"300 K": [0.087, 0.8, 5.8, 31], "600 K": [0.069, 0.66, 5.3, 29], "900 K": [0.053, 0.52, 4.5, 26]}, "conductivity_over_relaxation_time_by_axis_1e18_per_ohm_m_s": {"a": {"300 K": [0.12, 1.1, 7.9, 20], "600 K": [0.092, 0.88, 6.4, 18], "900 K": [0.065, 0.63, 4.9, 17]}, "b": {"300 K": [0.069, 0.62, 4.1, 36], "600 K": [0.053, 0.51, 4.1, 33], "900 K": [0.043, 0.43, 3.8, 29]}, "c": {"300 K": [0.074, 0.69, 5.4, 37], "600 K": [0.062, 0.6, 5.3, 35], "900 K": [0.052, 0.51, 4.7, 32]}}, "undoped_seebeck_coefficient_microvolt_per_K": {"900 K": -606}, "undoped_seebeck_coefficient_with_scattering_by_density_of_states_microvolt_per_K": {"900 K": -915}, "undoped_seebeck_coefficient_by_axis_microvolt_per_K": {"a": {"900 K": -615}, "b": {"900 K": -654}, "c": {"900 K": -556}}, "undoped_conductivity_over_relaxation_time_1e18_per_ohm_m_s": {"900 K": 0.00018}, "undoped_conductivity_over_relaxation_time_by_axis_1e18_per_ohm_m_s": {"a": {"900 K": 0.00022}, "b": {"900 K": 0.00014}, "c": {"900 K": 0.00018}}, "undoped_carriers_of_each_sign_per_cm3": {"900 K": 2700000000000000.0}, "fermi_level_above_the_conduction_band_bottom_eV": {"300 K": [-0.04, 0.04, 0.19, 0.45], "600 K": [-0.14, -0.01, 0.16, 0.43], "900 K": [-0.28, -0.1, 0.1, 0.4]}, "conductivity_mass_in_electron_masses": {"300 K": [0.33, 0.35, 0.48, 0.91], "600 K": [0.41, 0.43, 0.54, 0.98], "900 K": [0.53, 0.54, 0.63, 1.1]}, "seebeck_mass_in_electron_masses": {"300 K": [0.3, 0.31, 0.54, 0.8], "600 K": [0.4, 0.42, 0.59, 0.85], "900 K": [0.54, 0.55, 0.66, 0.93]}, "highest_power_factor_over_relaxation_time_1e10_W_per_m_K2_s": {"300 K": 4.2, "600 K": 12, "900 K": 21}, "doping_at_that_power_factor_per_cm3": {"300 K": 3e+20, "600 K": 3e+20, "900 K": 3e+20}, "seebeck_coefficient_at_that_power_factor_microvolt_per_K": {"300 K": -59, "600 K": -102, "900 K": -131}, "with_a_coefficient_of_at_least_100_microvolt_per_K": {"highest_power_factor_over_relaxation_time_1e10_W_per_m_K2_s": {"300 K": null}, "doping_at_that_power_factor_per_cm3": {"300 K": null}, "seebeck_coefficient_at_that_power_factor_microvolt_per_K": {"300 K": null}}, "gap_of_these_bands_eV": 1.7}, "ground_state": {"method": "r²SCAN+rVV10", "program": "dft", "energy_above_hull_meV_per_atom": 21, "magnetic_order": "none"}, "notes_on_the_results": {"notes": ["The bands are r²SCAN's, corrected by a fit to HSE06's own levels at 34 k-points. Near the edges the fit misses a point that is left out of it by about 6 meV, on average.", "The bands have a gap of 1.70 eV, against a gap of 1.40 eV in r²SCAN with spin–orbit coupling.", "Within 0.3 eV of their bottom, the conduction bands have minima at Γ (one valley) and at Γ (one valley, 0.19 eV higher).", "The sums count the calculated bands' states within 1.2 eV of the band edges, with BoltzTraP2's limit on the Fermi function's argument (fd._FD_XMAX) set to 60. For the second set, our script finds the mean squared velocity at each energy in bins of 0.005 meV, on up to eight randomly shifted k-meshes.", "BoltzTraP2 interpolated the bands from 352 k-points that symmetry leaves distinct, and misses further points near the edges by about 1 meV. The crystal's lattice planes lie up to 10.5 Å apart, so each k-point near a band edge was put on a line of 12 across the zone, at right angles to those planes. As a check, the sums were repeated with lines of half as many, and with a Fourier series that is smoother from one line to the next, each time with other random shifts. That changes the given tables of Seebeck coefficients and conductivities by 5% or less, with a coefficient's size taken as at least 86 μV/K and at most 500. Any that it changes by over 5%, or doesn't give, is null, as is an axis's coefficient wherever its conductivity is. So is any mass or power factor that rests on one, or itself changes by over 10%, or whose best doping isn't settled.", "The undoped values hang on the gap, and the coefficient above all on the assumption that electrons and holes have the same relaxation time. At 900 K they hold only for a perfect crystal, since a real one's defects can outnumber so few carriers. At 300 and 600 K so few carriers cross the gap that they aren't given.", "The highest power factor is sought among the dopings of 10¹⁷ to 10²¹ per cm³ that give the coefficient the carriers' own sign, and leave the Fermi level within 0.5 eV of the gap. At 300 K its coefficient is under 100 μV/K in size, so the carriers' own conduction of heat would leave a poor thermoelectric."]}, "run_times": {"this_property": ["r²SCAN single point, 2 runs (18 atoms): 23 s (24 k-points) and 56 s (75 k-points) on 4 vCPUs (AMD EPYC).", "r²SCAN single point with band energies, 3 runs (18 atoms, 24 k-points): from 17 s (bands at 23 k-points) to 23 s (bands at 46 k-points) on 16 vCPUs (AMD EPYC), summing to 57 s.", "r²SCAN+SOC single point with band energies, 6 runs (18 atoms, 24 k-points): from 30 s (bands at 4 k-points) to 2.9 min (bands at 76 k-points) on 16 vCPUs (Intel Xeon), summing to 8.7 min.", "Gaussian-process model of a hybrid's correction to the bands, 3 runs: 2 s each on 4 vCPUs (AMD EPYC), summing to 6 s.", "HSE06+SOC single point with band energies, 4 runs (18 atoms, 9 k-points, light settings): from 4.0 min (bands at 6 k-points) to 6.7 min (bands at 9 k-points) on 32 vCPUs (Intel Xeon), summing to 22 min.", "r²SCAN+SOC single point with band energies, 3 runs (18 atoms, 24 k-points, bands at 66 k-points): 1.8 to 3.8 min each on 16 vCPUs (Intel Xeon), summing to 9.1 min.", "BoltzTraP2, band interpolation and Boltzmann transport, 3 runs (18 atoms, 36 bands): from 36 s (352 irreducible k-points) to 46 s (276 irreducible k-points) on 4 vCPUs (AMD EPYC), summing to 2.1 min.", "BoltzTraP2, band interpolation and search for valleys (18 atoms, 36 bands, 160 irreducible k-points): 9 s on 4 vCPUs (AMD EPYC).", "Together these used 17 vCPU-hours."]}}